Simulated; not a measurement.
{"material": "amorphous Ba₀.₉La₀.₁O₁.₀₅ on GaN", "family": "amorphous insulators on GaN and silicon carbide", "design": {"channel": "GaN", "host": "Ba", "guest": "La", "share": 0.1, "nitrogen": 0}, "what": "one cell of amorphous Ba₀.₉La₀.₁O₁.₀₅", "formula": "Ba39La4O45", "method": "Quenched from the melt with the learned potential PET-MAD, which also gave the vibrations, and relaxed with its cell in r²SCAN (our DFT code). The gap with vibrations is from one snapshot, so its difference from the gap at rest is noisy. A gap is at Γ. It passes over one filled level for every 20 anions, and up to as many empty ones that are spread over fewer than ten atoms. Our DFT code is version 0.2.0, and VASP is version 6.6.1, in our patched build r10. PET-MAD gives forces in two ways, as the gradient of its energy and by a quicker direct prediction, which needn't agree with it. This cell was quenched with the gradient, and the glasses in the method's own check against measurements with the direct forces. The optical permittivity is from r²SCAN in VASP.", "check_against_measurements": {"summary": "Barriers for holes were compared with 18 photoemission values from three groups, mostly of simple oxides on GaN. A change of insulator within one group's values was 0.63 eV off, against 1.03 eV for predicting no change, but among the metal oxides alone it was hardly better than predicting no change. Barriers for electrons failed the same check (1.6 eV off, no better than no change), and oxynitrides, the interface's own dipole and the other properties are unchecked.", "properties": {"barrier for holes": {"bar": "missed, with an error in a change of 0.63 eV, where 0.5 was allowed and predicting no change gives 1.03", "least_change_taken_as_resolved": "0.65 eV"}}, "failed": {"barrier for electrons": "an error in a change of 1.63 eV, against a bar of 0.50 and 1.60 for predicting no change"}}, "known_limit": "Against 12 measured cases on GaN and SiC, ten of this method's conduction edges were within about 0.8 eV, as often high as low. MgO's was about 3 eV too low, and that of an oxide of Al and Ti 1.5 eV too high. So a change in the barrier for electrons between insulators was no better than predicting none.", "caveats": ["By our own rule, a cell is partly crystallised if its cations' strongest Bragg peak is over half a perfect crystal's. Glassy ones have 0.15 to 0.4 of it, and some lie between.", "The hybrid's gaps of these glasses can miss those of real films by about 2 eV either way. Silica's is 9.9 eV against a measured 8.9 (Afanas'ev and Stesmans, 2000), and MgO's barriers on GaN are 2.3 eV for holes and 0.1 for electrons, against a measured 1.2 and 2.8 (Supardan and colleagues, 2019)."], "quench_ps": 13.8, "partly_crystallised": false, "density_g_cm3": 5.217, "optical_permittivity_zz": 3.65, "gap_ev": {"r2scan": 2.239, "hse06": 3.083, "dielectric_dependent_pbe0": 3.981, "dielectric_dependent_pbe0_with_vibrations": 3.932}, "cations": {"Ba": {"anions_around": 4.897, "median_bond_angstrom": 2.665}, "La": {"anions_around": 4.5, "median_bond_angstrom": 2.327}}, "largest_force_left_ev_angstrom": 0.2, "structure_from_learned_potential": {"lattice_angstrom": [[12.908, 0.0, 0.0], [0.0, 12.908, 0.0], [0.0, 0.0, 12.908]], "sites_fractional": [["Ba", 0.5732, 0.5945, 0.0217], ["O", 0.6227, 0.0344, 0.5723], ["Ba", 0.4017, 0.8749, 0.0757], ["Ba", 0.1218, 0.8539, 0.9926], ["Ba", 0.2798, 0.1161, 0.593], ["Ba", 0.9484, 0.8466, 0.7175], ["O", 0.6145, 0.5655, 0.2258], ["Ba", 0.0671, 0.093, 0.8096], ["O", 0.0182, 0.1629, 0.3796], ["Ba", 0.7453, 0.0464, 0.7352], ["Ba", 0.6828, 0.6934, 0.3727], ["O", 0.5402, 0.391, 0.587], ["Ba", 0.049, 0.0025, 0.4967], ["O", 0.8867, 0.0256, 0.5909], ["O", 0.4856, 0.0527, 0.1157], ["O", 0.7373, 0.8507, 0.7862], ["Ba", 0.82, 0.5089, 0.1485], ["O", 0.8567, 0.6433, 0.3033], ["Ba", 0.8643, 0.0813, 0.9842], ["Ba", 0.5222, 0.1966, 0.533], ["O", 0.9059, 0.6817, 0.8127], ["Ba", 0.3853, 0.1395, 0.2821], ["O", 0.6832, 0.277, 0.4325], ["O", 0.9542, 0.9328, 0.8873], ["O", 0.4096, 0.2048, 0.7073], ["Ba", 0.937, 0.7994, 0.2212], ["Ba", 0.0575, 0.3406, 0.0622], ["Ba", 0.7926, 0.3364, 0.8797], ["Ba", 0.8123, 0.8051, 0.9596], ["Ba", 0.3591, 0.3862, 0.087], ["O", 0.1362, 0.9546, 0.6697], ["Ba", 0.2511, 0.3293, 0.7984], ["Ba", 0.3213, 0.6026, 0.873], ["O", 0.8923, 0.4015, 0.4872], ["O", 0.3799, 0.5841, 0.0631], ["Ba", 0.9785, 0.5446, 0.402], ["Ba", 0.5501, 0.8276, 0.8174], ["O", 0.5957, 0.806, 0.022], ["Ba", 0.5254, 0.3865, 0.7868], ["O", 0.4815, 0.3118, 0.2226], ["O", 0.3309, 0.948, 0.9059], ["O", 0.7405, 0.4216, 0.7203], ["O", 0.9199, 0.4614, 0.9761], ["O", 0.3954, 0.0217, 0.4484], ["O", 0.01, 0.698, 0.0513], ["O", 0.6759, 0.8947, 0.3737], ["O", 0.1735, 0.4757, 0.9555], ["Ba", 0.6392, 0.9321, 0.1747], ["Ba", 0.0506, 0.0617, 0.2129], ["O", 0.1643, 0.7235, 0.8595], ["Ba", 0.6076, 0.2467, 0.0756], ["O", 0.6817, 0.6048, 0.5503], ["O", 0.5434, 0.6359, 0.8091], ["La", 0.7141, 0.4233, 0.5499], ["Ba", 0.2549, 0.8742, 0.3226], ["La", 0.5859, 0.4068, 0.3137], ["O", 0.3097, 0.2452, 0.4477], ["O", 0.4569, 0.8081, 0.3347], ["Ba", 0.2739, 0.8507, 0.7395], ["O", 0.7283, 0.347, 0.2017], ["La", 0.5135, 0.9008, 0.4844], ["Ba", 0.7615, 0.0455, 0.4436], ["O", 0.4462, 0.809, 0.6317], ["O", 0.2163, 0.274, 0.1748], ["O", 0.2388, 0.0186, 0.1996], ["O", 0.0622, 0.1394, 0.0135], ["O", 0.4524, 0.5167, 0.4035], ["O", 0.8985, 0.1835, 0.7932], ["O", 0.2358, 0.7707, 0.1569], ["Ba", 0.4259, 0.6389, 0.2607], ["Ba", 0.4872, 0.6169, 0.6035], ["O", 0.1307, 0.2299, 0.6702], ["La", 0.0223, 0.5908, 0.9024], ["Ba", 0.1742, 0.6015, 0.1287], ["Ba", 0.4764, 0.1107, 0.8709], ["Ba", 0.9504, 0.2472, 0.6143], ["Ba", 0.1497, 0.3035, 0.35], ["Ba", 0.7361, 0.6246, 0.7404], ["O", 0.6762, 0.1449, 0.9084], ["O", 0.0538, 0.8996, 0.3322], ["O", 0.8366, 0.9445, 0.1255], ["O", 0.3482, 0.4774, 0.7246], ["Ba", 0.3518, 0.4114, 0.5317], ["O", 0.3811, 0.2622, 0.9415], ["O", 0.9971, 0.4273, 0.2485], ["Ba", 0.2632, 0.1216, 0.0385], ["Ba", 0.858, 0.2838, 0.3305], ["O", 0.6179, 0.4106, 0.9642]]}, "structure_after_r2scan": {"lattice_angstrom": [[12.129, 0.017, 0.258], [0.017, 13.483, 0.294], [0.258, 0.294, 12.919]], "sites_fractional": [["Ba", 0.5842, 0.576, 0.0155], ["O", 0.5813, 0.0396, 0.392], ["Ba", 0.3965, 0.8679, 0.0736], ["Ba", 0.11, 0.8451, 0.0129], ["Ba", 0.3208, 0.1154, 0.615], ["Ba", 0.9278, 0.896, 0.7263], ["O", 0.6248, 0.5429, 0.2212], ["Ba", 0.0922, 0.1044, 0.8221], ["O", 0.0248, 0.1784, 0.3782], ["Ba", 0.7353, 0.1073, 0.7333], ["Ba", 0.6763, 0.6662, 0.3815], ["O", 0.5357, 0.3838, 0.5816], ["Ba", 0.083, 0.0269, 0.4979], ["O", 0.8746, 0.0501, 0.5828], ["O", 0.4679, 0.044, 0.1091], ["O", 0.7306, 0.9388, 0.8252], ["Ba", 0.8346, 0.5256, 0.1501], ["O", 0.8676, 0.6207, 0.3213], ["Ba", 0.8566, 0.0772, 0.9803], ["Ba", 0.5705, 0.2022, 0.5069], ["O", 0.8874, 0.7236, 0.8051], ["Ba", 0.4098, 0.1239, 0.2893], ["O", 0.6908, 0.3359, 0.4004], ["O", 0.9819, 0.9467, 0.9007], ["O", 0.5212, 0.1449, 0.6962], ["Ba", 0.9159, 0.8003, 0.2508], ["Ba", 0.0496, 0.3276, 0.0807], ["Ba", 0.8151, 0.3429, 0.8888], ["Ba", 0.7965, 0.82, 0.973], ["Ba", 0.373, 0.3633, 0.0664], ["O", 0.1413, 0.98, 0.6819], ["Ba", 0.2, 0.3498, 0.8103], ["Ba", 0.3215, 0.591, 0.8856], ["O", 0.9138, 0.4072, 0.5008], ["O", 0.3693, 0.5526, 0.0774], ["Ba", 0.0111, 0.5461, 0.416], ["Ba", 0.5514, 0.8369, 0.8109], ["O", 0.5915, 0.7975, 0.0386], ["Ba", 0.5235, 0.3423, 0.7863], ["O", 0.4828, 0.2987, 0.2196], ["O", 0.3704, 0.9257, 0.8859], ["O", 0.7328, 0.4053, 0.7279], ["O", 0.8249, 0.5372, 0.9452], ["O", 0.3188, 0.9907, 0.4516], ["O", 0.9755, 0.6934, 0.0612], ["O", 0.7332, 0.8378, 0.355], ["O", 0.1226, 0.478, 0.9506], ["Ba", 0.629, 0.9253, 0.2013], ["Ba", 0.0201, 0.0655, 0.2107], ["O", 0.1684, 0.7174, 0.876], ["Ba", 0.646, 0.2587, 0.0954], ["O", 0.6761, 0.5977, 0.5695], ["O", 0.535, 0.6462, 0.8156], ["La", 0.7206, 0.4338, 0.5546], ["Ba", 0.2209, 0.8659, 0.3159], ["La", 0.5421, 0.4169, 0.3238], ["O", 0.3737, 0.2381, 0.4571], ["O", 0.4526, 0.8251, 0.3122], ["Ba", 0.264, 0.8472, 0.742], ["O", 0.8413, 0.3283, 0.1277], ["La", 0.4772, 0.902, 0.4623], ["Ba", 0.7984, 0.9987, 0.4153], ["O", 0.447, 0.8101, 0.6241], ["O", 0.2189, 0.2394, 0.1783], ["O", 0.1863, 0.9633, 0.1547], ["O", 0.0491, 0.1543, 0.0182], ["O", 0.4125, 0.5217, 0.3978], ["O", 0.9211, 0.2004, 0.7906], ["O", 0.2288, 0.7285, 0.1962], ["Ba", 0.4149, 0.6493, 0.2459], ["Ba", 0.4758, 0.6165, 0.6297], ["O", 0.1702, 0.2449, 0.6488], ["La", 0.9978, 0.6194, 0.9034], ["Ba", 0.1532, 0.5778, 0.1335], ["Ba", 0.4932, 0.096, 0.8968], ["Ba", 0.971, 0.2448, 0.601], ["Ba", 0.1857, 0.2968, 0.3487], ["Ba", 0.7388, 0.6006, 0.7663], ["O", 0.681, 0.1839, 0.9166], ["O", 0.011, 0.9205, 0.3618], ["O", 0.8391, 0.9576, 0.1444], ["O", 0.3419, 0.4686, 0.7373], ["Ba", 0.3405, 0.4013, 0.5489], ["O", 0.3397, 0.2432, 0.9022], ["O", 0.0549, 0.4395, 0.2644], ["Ba", 0.258, 0.1142, 0.0483], ["Ba", 0.8816, 0.312, 0.3266], ["O", 0.5665, 0.3933, 0.9798]]}, "run_times": ["r²SCAN and HSE06 on the channel's crystal in our DFT code (4 atoms): 11 s on 16 vCPUs (Intel Xeon).", "melt and quench of the insulator on the channel with PET-MAD, 10 runs (269 atoms): 839 to 2,371 s each on 16 vCPUs (AMD EPYC).", "r²SCAN relaxation of the stack in our DFT code, 10 runs (359 atoms): 612 to 1,349 s each on 16 vCPUs (AMD EPYC, Intel Xeon).", "melt, quench and vibrations of the glass with PET-MAD, on its energy's gradient, 6 runs (88 atoms): 2,775 to 2,892 s each on 4 vCPUs (AMD EPYC).", "r²SCAN relaxation of the glass in our DFT code, 6 runs (88 atoms): 166 to 619 s each on 16 vCPUs (AMD EPYC).", "levels of the glass in our DFT code, once with HSE06 and twice with dielectric-dependent PBE0, 6 runs (88 atoms): 347 to 526 s each on 16 vCPUs (AMD EPYC, Intel Xeon)."]}